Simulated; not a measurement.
{"material": "amorphous SiO₂/largely crystalline HfO₂ with an oxide layer of 75% Sr and 25% Eu", "family": "dipole layers between amorphous silica and largely crystalline hafnia", "design": {"dopant": "Eu", "codopant": "Sr", "share": 75}, "added_cations_1e14_per_cm2": {"Eu": 1.81, "Sr": 5.44}, "method": "Learned potentials made this structure. NEP89 quenched the two films, and PET-MAD relaxed them, and then, with every mass set to 25 u, melted the middle of the stack at 5000 K, held it at 3200 K for 4.5 ps, cooled it to 1400 K in 9 ps and then to 100 K, and relaxed it. r²SCAN in VASP at 420 eV (PAW, Γ point, dipole correction) then relaxed it for up to 12 steps, towards 0.12 eV/Å. Atoms tagged 0 stayed where the potentials put them, and those tagged 2 moved as one body. A threshold shift is the vacuum step of a blank, which is the same stack with a layer of HfO₂, less this stack's. The learned potential is poor for open 4f shells, so it melted Y in place of Eu, and only the DFT relaxation tells the two apart. There Eu is trivalent, with its 4f electrons held in the core, so their levels are left out of the gap. Our DFT code has no PAW file of Eu, Gd or Yb with 4f in the core, so VASP calculated these cells. The undoped ones are our DFT code's.", "check_against_measurements": "This method missed its check: for six elements, differences between mean shifts were 0.32 V off, where 0.25 was allowed and predicting no change gives 0.44. That supports a large change's direction, and not its size. The other quantities are unchecked. No measured shift was compared for Eu. Measured with Sr alone, in other stacks: the most negative of five caps of unknown dose (Kirsch et al., Applied Physics Letters, 2008), whose shifts were 0.25 to 0.6 V in size (Sivasubramani et al., VLSI Symposium 2007).", "limits": "There is no silicon channel, gate metal or fixed charge, and the layer was put at the interface by hand. The potentials have no explicit long-range electrostatics. PET-MAD's energies favour large dipoles more than r²SCAN's do, so it probably exaggerates differences between layers. The slab's free faces can set its gap. The melt's height is fixed by an assumed volume for each oxide, which the added thickness mostly repeats.", "note": "This is one small glass. Its step scatters from glass to glass by 0.6 to 1.2 V, depending on the layer, so only the mean of many is a prediction. A state's shares are of its weight inside VASP's PAW spheres, and another division would give other shares.", "zero_of_the_shifts": "The blank only adds HfO₂ to HfO₂, which should shift nothing, yet its vacuum step lies 0.26 ± 0.05 V from that of the stack with no layer, for an unknown cause. So the zero of these shifts is unsure by about that much, and those from the blank were mostly more negative than the measured ones.", "threshold_shift_of_all_cells_V": {"mean": -1.008, "standard_error": 0.083, "cells": 128, "mean_from_the_stack_with_no_layer": -0.743}, "r2SCAN": {"vacuum_step_hafnia_less_silica_eV": -0.315, "slab_gap_eV": 4.148, "highest_filled_state_shares": {"O": 0.92, "Si": 0.0, "Hf": 0.05, "Sr": 0.01, "Eu": 0.02}, "lowest_empty_state_shares": {"O": 0.49, "Si": 0.32, "Hf": 0.06, "Sr": 0.07, "Eu": 0.06}, "threshold_shift_V": -1.304, "largest_force_left_eV_per_angstrom": 0.064, "dopants": {"Eu": {"effective_coordination_number": 4.9, "oxygen_bond_angstrom": 2.304, "share_of_its_oxygens_on_Si": 0.64, "share_of_its_oxygens_on_Hf": 0.27}, "Sr": {"effective_coordination_number": 5.41, "oxygen_bond_angstrom": 2.555, "share_of_its_oxygens_on_Si": 0.59, "share_of_its_oxygens_on_Hf": 0.45}}, "Si_O_Si_bridges": 42, "oxygens_on_one_Si": 12, "O_O_bonds": 0}, "structure_from_the_learned_potentials": {"cell_angstrom": [10.5, 10.5, 30.0], "elements": "O O O O O O Si Si O Si Si O Si Si O O O Si O O O O O Si O Si O O O O O O Si O O Si Si Si O Si O O O O Si O O O Si O O Si Si Si O Si O O O Si O Si O O O Si O O O Si O O O Hf O Hf O O Hf O O O O O Hf Hf O O O O O O Hf O Hf O O O O Hf O O O O O O Hf Hf Hf Hf O O Hf O O O Hf Hf O O O Hf O O O Hf Hf Hf O Hf O O O Hf Hf O O Hf O O O O O Hf Sr Sr O O O Eu Sr O O O O Sr O O Eu Sr Sr", "tags": "01001011010111000000111110000110010111011001010100001110001000111111111121122112221212221211211211112221111212112222212221212222212112111211211111111111111111111", "positions_angstrom": [[6.141, 8.973, 7.782], [9.93, 5.834, 10.966], [9.391, 1.949, 9.542], [10.166, 5.298, 6.736], [1.082, 7.694, 10.271], [6.963, 2.756, 8.894], [8.361, 3.183, 9.655], [1.315, 7.2, 14.023], [1.742, 6.793, 5.964], [4.803, 8.818, 10.915], [8.683, 5.002, 7.342], [8.794, 0.314, 11.54], [7.904, 3.956, 15.552], [2.265, 10.316, 14.518], [5.403, 3.307, 6.936], [3.148, 7.397, 8.14], [1.824, 9.548, 8.465], [3.17, 6.574, 6.736], [3.683, 3.306, 8.914], [4.172, 9.455, 9.531], [6.39, 9.288, 11.13], [3.133, 4.58, 16.94], [8.379, 5.605, 15.558], [3.148, 3.938, 10.392], [4.856, 7.187, 10.675], [0.199, 6.823, 6.486], [8.494, 9.266, 7.058], [4.538, 7.1, 6.008], [6.724, 8.22, 5.486], [2.687, 2.777, 11.438], [0.36, 2.519, 13.017], [7.877, 6.436, 7.12], [0.592, 8.653, 9.052], [1.99, 5.106, 10.355], [10.077, 9.801, 9.535], [9.928, 0.64, 10.379], [8.636, 6.675, 14.334], [7.204, 0.168, 10.905], [7.638, 0.006, 9.296], [8.464, 5.346, 11.453], [6.574, 1.442, 11.639], [3.407, 5.007, 6.988], [8.854, 4.558, 8.915], [10.199, 7.218, 14.435], [5.357, 8.448, 6.425], [7.016, 3.527, 14.237], [4.016, 9.436, 6.767], [2.456, 0.864, 13.179], [8.147, 7.855, 6.276], [7.968, 3.675, 6.656], [6.979, 1.038, 6.949], [7.304, 10.127, 7.77], [1.535, 1.795, 12.204], [5.487, 5.77, 10.367], [7.683, 0.696, 14.764], [4.506, 4.257, 7.903], [0.11, 7.644, 7.888], [5.345, 5.358, 8.816], [7.676, 7.912, 14.653], [3.329, 9.028, 8.215], [9.567, 7.525, 5.508], [6.842, 2.643, 7.284], [8.366, 3.693, 11.242], [6.687, 9.477, 16.98], [4.061, 9.108, 12.257], [3.369, 5.227, 15.445], [4.541, 4.581, 11.095], [1.456, 6.521, 12.56], [7.055, 5.813, 10.786], [1.006, 6.266, 11.019], [1.972, 8.673, 14.152], [0.875, 0.936, 10.997], [10.356, 3.571, 24.512], [3.379, 9.218, 19.301], [1.784, 8.012, 18.744], [10.354, 10.261, 22.986], [5.105, 9.143, 22.699], [6.896, 5.222, 20.765], [5.113, 6.639, 20.376], [5.104, 6.421, 22.5], [5.105, 3.891, 22.69], [6.852, 3.572, 24.509], [1.524, 2.846, 18.76], [8.604, 9.146, 22.693], [5.088, 1.445, 20.347], [6.854, 5.01, 22.98], [10.357, 6.377, 24.451], [10.352, 1.128, 24.463], [6.842, 2.51, 20.512], [1.603, 9.141, 22.694], [8.034, 7.666, 18.552], [3.32, 5.263, 20.662], [1.604, 7.669, 24.083], [3.366, 2.566, 20.49], [3.363, 4.048, 18.93], [8.605, 3.896, 22.697], [5.017, 8.011, 18.775], [10.26, 7.758, 20.227], [8.734, 5.202, 18.817], [6.818, 9.224, 19.061], [5.112, 1.17, 22.502], [8.604, 6.424, 22.497], [3.351, 8.817, 24.514], [6.845, 0.02, 20.783], [3.365, 0.029, 20.878], [1.722, 0.051, 18.883], [6.924, 3.903, 19.03], [1.604, 2.422, 24.088], [8.483, 6.648, 20.287], [5.104, 7.67, 24.086], [10.34, 5.295, 20.905], [4.558, 6.31, 15.311], [10.356, 5.008, 22.98], [3.355, 6.375, 24.455], [1.609, 6.418, 22.497], [10.353, 8.818, 24.51], [3.354, 10.255, 22.985], [0.034, 9.362, 18.973], [6.854, 6.378, 24.454], [6.855, 8.819, 24.512], [8.605, 1.176, 22.502], [1.638, 1.443, 20.377], [1.606, 3.889, 22.693], [1.355, 5.344, 18.85], [3.356, 3.569, 24.51], [3.355, 5.007, 22.98], [8.604, 7.674, 24.082], [5.106, 2.424, 24.084], [3.357, 1.127, 24.455], [8.62, 1.298, 20.37], [1.6, 1.169, 22.505], [6.781, 7.808, 20.68], [7.003, 3.869, 16.899], [6.855, 10.262, 22.987], [10.334, 3.926, 19.391], [10.392, 0.031, 20.805], [5.082, 2.768, 18.641], [8.605, 2.423, 24.089], [4.995, 0.073, 18.84], [10.388, 2.521, 20.791], [6.859, 1.129, 24.462], [1.919, 6.163, 15.154], [8.721, 2.698, 18.861], [1.584, 6.664, 20.36], [0.2, 6.588, 17.075], [4.903, 2.793, 12.99], [9.297, 3.158, 15.378], [8.385, 5.836, 12.982], [10.18, 8.856, 17.111], [8.535, 9.631, 15.903], [5.536, 1.111, 16.599], [3.735, 10.405, 15.225], [3.334, 3.95, 14.455], [0.997, 0.393, 15.289], [3.359, 7.8, 20.732], [5.039, 8.527, 14.246], [8.643, 10.371, 18.876], [5.243, 5.302, 18.819], [8.537, 2.048, 13.398], [1.203, 2.73, 15.441], [6.318, 6.617, 16.95]]}, "structure_after_r2SCAN": {"cell_angstrom": [10.5, 10.5, 30.0], "elements": "O O O O O O Si Si O Si Si O Si Si O O O Si O O O O O Si O Si O O O O O O Si O O Si Si Si O Si O O O O Si O O O Si O O Si Si Si O Si O O O Si O Si O O O Si O O O Si O O O Hf O Hf O O Hf O O O O O Hf Hf O O O O O O Hf O Hf O O O O Hf O O O O O O Hf Hf Hf Hf O O Hf O O O Hf Hf O O O Hf O O O Hf Hf Hf O Hf O O O Hf Hf O O Hf O O O O O Hf Sr Sr O O O Eu Sr O O O O Sr O O Eu Sr Sr", "tags": "01001011010111000000111110000110010111011001010100001110001000111111111121122112221212221211211211112221111212112222212221212222212112111211211111111111111111111", "positions_angstrom": [[6.141, 8.973, 7.782], [9.893, 5.832, 10.91], [9.391, 1.949, 9.542], [10.166, 5.298, 6.736], [1.073, 7.681, 10.255], [6.963, 2.756, 8.894], [8.358, 3.176, 9.648], [1.215, 7.115, 13.932], [1.742, 6.793, 5.964], [4.8, 8.822, 10.926], [8.683, 5.002, 7.342], [8.788, 0.266, 11.523], [7.805, 3.912, 15.444], [2.033, 10.235, 14.417], [5.403, 3.307, 6.936], [3.148, 7.397, 8.14], [1.824, 9.548, 8.465], [3.17, 6.574, 6.736], [3.683, 3.306, 8.914], [4.172, 9.455, 9.531], [6.401, 9.247, 11.094], [2.966, 4.36, 16.716], [8.271, 5.56, 15.461], [3.12, 3.936, 10.374], [4.82, 7.192, 10.685], [0.199, 6.823, 6.486], [8.494, 9.266, 7.058], [4.538, 7.1, 6.008], [6.724, 8.22, 5.486], [2.662, 2.766, 11.402], [0.328, 2.569, 12.97], [7.877, 6.436, 7.12], [0.592, 8.653, 9.052], [1.948, 5.082, 10.266], [10.077, 9.801, 9.535], [9.921, 0.637, 10.372], [8.533, 6.643, 14.239], [7.202, 0.131, 10.891], [7.638, 0.006, 9.296], [8.43, 5.334, 11.392], [6.572, 1.42, 11.585], [3.407, 5.007, 6.988], [8.854, 4.558, 8.915], [10.106, 7.119, 14.303], [5.357, 8.448, 6.425], [7.0, 3.531, 14.074], [4.016, 9.436, 6.767], [2.373, 0.845, 13.159], [8.147, 7.855, 6.276], [7.968, 3.675, 6.656], [6.979, 1.038, 6.949], [7.304, 10.127, 7.77], [1.504, 1.823, 12.187], [5.454, 5.779, 10.368], [7.398, 0.693, 14.717], [4.506, 4.257, 7.903], [0.11, 7.644, 7.888], [5.345, 5.358, 8.816], [7.57, 7.876, 14.521], [3.329, 9.028, 8.215], [9.567, 7.525, 5.508], [6.842, 2.643, 7.284], [8.336, 3.682, 11.217], [6.359, 9.229, 16.743], [4.088, 9.17, 12.271], [3.224, 5.103, 15.268], [4.5, 4.595, 11.084], [1.441, 6.426, 12.489], [7.031, 5.817, 10.723], [0.975, 6.23, 10.958], [1.839, 8.601, 14.009], [0.86, 0.946, 10.983], [10.136, 3.318, 24.205], [3.162, 8.973, 19.035], [1.574, 7.762, 18.51], [10.134, 10.008, 22.68], [4.885, 8.89, 22.393], [6.693, 4.982, 20.487], [4.885, 6.413, 20.115], [4.884, 6.168, 22.194], [4.885, 3.638, 22.384], [6.632, 3.319, 24.203], [1.301, 2.587, 18.442], [8.384, 8.893, 22.387], [4.86, 1.21, 20.084], [6.634, 4.757, 22.674], [10.137, 6.124, 24.145], [10.132, 0.875, 24.157], [6.622, 2.248, 20.255], [1.383, 8.888, 22.388], [7.888, 7.499, 18.306], [3.103, 5.025, 20.407], [1.384, 7.416, 23.777], [3.129, 2.323, 20.19], [3.152, 3.829, 18.695], [8.385, 3.643, 22.391], [4.803, 7.778, 18.525], [10.06, 7.487, 19.969], [8.538, 4.984, 18.563], [6.58, 8.982, 18.811], [4.892, 0.917, 22.196], [8.384, 6.17, 22.191], [3.131, 8.564, 24.207], [6.655, -0.234, 20.486], [3.139, -0.207, 20.592], [1.502, -0.21, 18.624], [6.7, 3.678, 18.818], [1.384, 2.169, 23.782], [8.284, 6.409, 20.021], [4.884, 7.417, 23.78], [10.134, 5.027, 20.615], [4.405, 6.195, 15.17], [10.136, 4.755, 22.674], [3.135, 6.121, 24.149], [1.389, 6.165, 22.191], [10.133, 8.565, 24.204], [3.134, 10.002, 22.679], [-0.165, 9.091, 18.734], [6.634, 6.125, 24.148], [6.635, 8.566, 24.206], [8.385, 0.923, 22.196], [1.417, 1.196, 20.082], [1.386, 3.636, 22.387], [1.173, 5.075, 18.604], [3.136, 3.316, 24.204], [3.135, 4.754, 22.674], [8.384, 7.42, 23.776], [4.886, 2.171, 23.778], [3.137, 0.874, 24.148], [8.396, 1.051, 20.07], [1.38, 0.916, 22.199], [6.563, 7.553, 20.391], [6.802, 3.793, 16.708], [6.635, 10.008, 22.681], [10.116, 3.672, 19.106], [10.14, -0.226, 20.506], [4.887, 2.547, 18.403], [8.385, 2.17, 23.782], [4.772, -0.16, 18.608], [10.172, 2.253, 20.473], [6.639, 0.876, 24.156], [1.798, 6.065, 15.056], [8.472, 2.476, 18.607], [1.381, 6.409, 20.096], [-0.025, 6.343, 16.876], [4.894, 2.734, 12.911], [9.215, 3.123, 15.386], [8.305, 5.79, 12.909], [10.077, 8.627, 16.87], [8.352, 9.608, 15.898], [5.309, 0.97, 16.42], [3.431, 10.318, 15.254], [3.215, 3.865, 14.237], [0.662, 0.288, 15.032], [3.148, 7.559, 20.461], [4.92, 8.506, 14.334], [8.423, 10.17, 18.502], [5.003, 5.066, 18.593], [8.501, 1.969, 13.362], [1.134, 2.621, 15.43], [6.163, 6.399, 16.773]]}, "run_times": ["melt and quench of 2 cells with the learned potential PET-MAD, 64 runs (161 atoms): 1,931 to 5,747 s each on 4 vCPUs (AMD EPYC, Intel Xeon).", "r²SCAN relaxation in VASP, 128 runs (161 atoms): 1,063 to 5,224 s each on 16 vCPUs (AMD EPYC, Intel Xeon).", "HSE06 single point in VASP, 4 runs (161 atoms): 1,303 to 2,457 s each on 16 vCPUs (AMD EPYC, Intel Xeon)."]}